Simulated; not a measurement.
{"formula": "MoRu3", "space_group": "P6_3/mmc", "property": "Raman spectrum", "method": {"name": "harmonic modes at Γ, from force constants by perturbation theory in r²SCAN", "program": "The DFT code, with our own scripts for the modes and their symmetries", "known_error": "In our tests on 8 metals, half of 23 measured Raman lines were met within 2.1%, but three were 13 to 15% off."}, "notes": ["The lines' areas aren't calculated.", "The k-points can move a metal's low modes far: in our tests a denser mesh raised one by half in one metal, and made a large imaginary one real in another."], "caution": "Some of these results are doubtful; see the notes after them.", "values": {"lines_allowed_by_symmetry": 5, "strongest_line_cm-1": null, "strongest_line_percent_of_area": null, "strongest_line_efficiency_1e-9_per_cm_per_sr": null, "total_efficiency_1e-9_per_cm_per_sr": null, "lines": [{"frequency_cm-1": 118, "symmetry": "E2g", "kinetic_energy_and_motion": "Mo 58%, Ru 42%"}, {"frequency_cm-1": 150, "symmetry": "E1g", "kinetic_energy_and_motion": "Ru 100%"}, {"frequency_cm-1": 159, "symmetry": "E2g", "kinetic_energy_and_motion": "Ru 96%"}, {"frequency_cm-1": 180, "symmetry": "E2g", "kinetic_energy_and_motion": "Ru 62%, Mo 38%"}, {"frequency_cm-1": 238, "symmetry": "A1g", "kinetic_energy_and_motion": "Ru 100%"}], "optical_modes_by_where_symmetry_allows_them": {"Raman": "A1g + E1g + 3E2g", "infrared": "A2u + 2E1u", "neither Raman nor infrared": "A2g + 2B1g + B1u + B2u + E2u"}}, "structure": {"cell": {"a": 5.462, "c": 4.325}, "sites": [["Mo", "2c", "1/3", "2/3", 0.25], ["Ru", "6h", 0.8333, 0.6666, 0.25]], "relaxed_in": "r²SCAN", "starting_structure": "a calculated one from the Materials Project"}, "ground_state": {"method": "r²SCAN", "program": "dft", "energy_above_hull_meV_per_atom": 0, "magnetic_order": "none"}, "notes_on_the_results": {"notes": ["In r²SCAN the crystal has no gap, so any laser would be in resonance.", "A separate calculation of its harmonic spectrum, by frozen waves, found no imaginary mode at its own wavevectors."]}, "run_times": {"this_property": ["r²SCAN DFPT Γ-point phonons with their ground state (8 atoms, 972 k-points): 3.7 min on 16 vCPUs (AMD EPYC)."]}}